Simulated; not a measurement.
{"formula": "Rb2YBiO4", "space_group": "P2/m", "property": "relaxed structure and formation energy", "method": {"name": "r²SCAN", "program": "dft", "known_error": "On oxides and halides in our tests, it missed measured formation enthalpies by 0.07 eV per atom and volumes by 1% on average. Its competing phases and elements may have used any of our builds. Put on one zero, their energies agreed within 0.13 meV per atom in nine of ten, but about one magnetic run in fifty ended in another state."}, "notes": ["A learned potential took the relaxation's first steps, and DFT finished it. No distortion of lower symmetry was looked for, except any that an order of spins or orbitals brings, so the crystal may be unstable against one.", "The values with spin–orbit coupling rest on a further run, with no atom moved. All the others leave it out. In our tests on four compounds of Pb, formation energies lay 0.12 eV per atom below measured enthalpies on average without the coupling, and 0.03 below with it.", "The hull is built from a list of measured and predicted phases of these elements, in the same method. Most of those were relaxed by a learned potential and then loosely by DFT, which in a few left the potential's cell as it was.", "In our tests the cohesive energies of 22 transition metals missed by 0.4 eV per atom on average, and a compound carries its elements' errors in proportion.", "Without spin–orbit coupling, which lowers free atoms of Tl, Pb, Bi and Po, the cohesive energy is too high.", "A label such as Rb1 counts that element's sites, in the structure's order.", "The formation energy is relative to bcc Rb, hcp Y (ferromagnetic in r²SCAN, unlike the real metal; the moments lower that metal by about 40 meV per Y atom), rhombohedral Bi and O₂ molecules.", "Our list of phases has no other structure of this formula, so none was compared.", "With spin–orbit coupling a gap in r²SCAN is usually too narrow, so it needn't be nearer the real one than the gap without."], "structure": {"cell": {"a": 6.168, "b": 3.542, "c": 6.824, "beta": 107.34}, "sites": [["Rb", "1a", 0, 0, 0], ["Rb", "1e", 0.5, 0.5, 0], ["Y", "1f", 0, 0.5, 0.5], ["Bi", "1g", 0.5, 0, 0.5], ["O", "2m", 0.215, 0, 0.6794], ["O", "2n", 0.2575, 0.5, 0.3136]], "relaxed_in": "r²SCAN", "before_relaxation": {"source": "a calculated one from the Alexandria database", "space_group": "P2/m", "cell": {"a": 6.227, "b": 3.578, "c": 6.892, "beta": 107.35}, "sites": [["Rb", "1a", 0, 0, 0], ["Rb", "1e", 0.5, 0.5, 0], ["Y", "1f", 0, 0.5, 0.5], ["Bi", "1g", 0.5, 0, 0.5], ["O", "2m", 0.2152, 0, 0.6795], ["O", "2n", 0.2579, 0.5, 0.3133]]}}, "values": {"formation_energy_eV_per_atom": -2.151, "energy_above_hull_meV_per_atom": 69, "cohesive_energy_eV_per_atom": 4.56, "band_gap_eV": 2.28, "gap_is_direct": false, "least_direct_gap_eV": 2.77, "density_g_per_cm3": 6.22, "volume_Å3_per_atom": 17.79, "magnetic_order": "none", "formation_energy_with_spin_orbit_eV_per_atom": -2.093, "band_gap_with_spin_orbit_eV": 1.96, "least_direct_gap_with_spin_orbit_eV": 2.33, "dimensions_of_bonding": 3, "is_polar": false, "nearest_neighbours_Å": {"Y–O": 2.31, "Bi–O": 2.42, "Rb–O": 2.87}, "neighbours": {"Rb1": "6 O (4 at 2.87 and 2 at 2.88 Å)", "Rb2": "6 O at 2.95 Å [RbO₆ octahedron, angles 74 to 106°]", "Y": "6 O (2 at 2.31 and 4 at 2.33 Å) [YO₆ octahedron, angles 81 to 99°]", "Bi": "6 O at 2.42 Å [BiO₆ octahedron, angles 81 to 99°]", "O1": "2 Y at 2.33 Å, 1 Bi at 2.42 Å and 3 Rb (1 at 2.88 and 2 at 2.95 Å)", "O2": "1 Y at 2.31 Å, 2 Bi at 2.42 Å and 3 Rb (2 at 2.87 and 1 at 2.95 Å)"}, "shortest_distances_of_other_pairs_Å": {"Rb–Rb": 3.54, "Y–Y": 3.54, "Bi–Bi": 3.54, "Y–Bi": 3.56, "Rb–Y": 3.84, "Rb–Bi": 3.84}, "lowest_mixture_of_other_formulas": [{"formula": "Rb3BiO3", "space_group": "P2_13", "share_of_atoms": 0.438, "formation_energy_eV_per_atom": -1.473, "structure_is_from": "the Materials Project"}, {"formula": "Y2O3", "space_group": "Ia-3", "share_of_atoms": 0.312, "formation_energy_eV_per_atom": -3.871, "structure_is_from": "the Materials Project"}, {"formula": "RbBiO2", "space_group": "C2/c", "share_of_atoms": 0.25, "formation_energy_eV_per_atom": -1.465, "structure_is_from": "the Materials Project"}], "energy_above_that_mixture_meV_per_atom": 69}, "notes_on_the_results": {"notes": ["Through its 6 O, Y shares edges with 2 Y and 4 Bi. Through its 6 O, Bi shares edges with 4 Y and 2 Bi. That count leaves out Rb.", "No moments survive from a start with parallel spins.", "The band gap is indirect, from the zone-boundary point k = (0, 0.5, 0.5) to the zone-boundary point k = (0, 0, 0.5). The least direct gap lies at the zone-boundary point k = (0.5, 0, 0). Here k is in the reciprocal axes of the conventional cell.", "Without spin–orbit coupling, a wide gap in r²SCAN of an oxide of Bi is typically within about 10% of the measured edge of absorption."]}, "run_times": {"relaxation_and_ground_state": ["The learned potential PET-MAD, first guess at the structure, which DFT may not use (8 atoms): 13 s on 4 vCPUs (Intel Xeon).", "r²SCAN single point, 3 runs (8 atoms): from 5 s (48 k-points) to 11 s (72 k-points, spin-polarised) on 4 vCPUs (Intel Xeon), summing to 26 s.", "r²SCAN relaxation (8 atoms, 72 k-points, 4 steps): 13 s on 4 vCPUs (Intel Xeon).", "r²SCAN single point with band energies, 2 runs (8 atoms, 72 k-points): 8 s (bands at 37 k-points) and 15 s (bands at 134 k-points) on 4 vCPUs (Intel Xeon).", "r²SCAN+SOC single point with band energies (8 atoms, 48 k-points, bands at 14 k-points): 14 s on 4 vCPUs (Intel Xeon).", "r²SCAN+SOC single point with band energies (8 atoms, 48 k-points, with a search for the band edges over many further k-points): 11 s on 16 vCPUs (Intel Xeon).", "Together these used 8.9 vCPU-minutes."]}}